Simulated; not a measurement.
{"formula": "CaAg2SiF8", "space_group": "P2/m", "property": "band gap", "method": {"name": "HSE06, without phonons or spin–orbit coupling, but for the values that name the coupling", "program": "dft"}, "notes": ["Coordinates of k are in the reciprocal axes of the conventional cell."], "values": {"band_gap_eV": 4.07, "gap_type": "indirect, but nearly direct", "valence_top_at": "zone-boundary point k = (0.5, 0, 0)", "conduction_bottom_at": "Γ", "least_direct_gap_eV": 4.09, "least_direct_gap_at": "Γ", "band_gap_with_spin_orbit_eV": 4.02}, "structure": {"cell": {"a": 4.565, "b": 6.586, "c": 5.648, "beta": 93.02}, "sites": [["Ag", "2i", 0, 0.2735, 0], ["Ca", "1g", 0.5, 0, 0.5], ["Si", "1h", 0.5, 0.5, 0.5], ["F", "2m", 0.1132, 0, 0.2552], ["F", "2n", 0.194, 0.5, 0.3241], ["F", "4o", 0.3628, 0.3127, 0.6719]], "relaxed_in": "r²SCAN", "starting_structure": "a calculated one from the Alexandria database"}, "ground_state": {"method": "r²SCAN", "program": "dft", "energy_above_hull_meV_per_atom": 81, "band_gap_eV": 2.54, "magnetic_order": "none"}, "notes_on_the_results": {"notes": ["The gap with spin–orbit coupling is HSE06's, less the 0.05 eV that the coupling takes from the gap in r²SCAN on this structure."], "on_the_method": {"known_error": "In our tests on ten ionic halides to which it gave 4 to 6 eV, HSE06 was 1.1 to 2.6 eV narrower than the measured band gap."}}, "run_times": {"this_property": ["HSE06 single point with band energies (12 atoms, 60 k-points, bands at 7 k-points): 16 s on 16 vCPUs (AMD EPYC).", "r²SCAN+SOC single point with band energies (12 atoms, 60 k-points, with a search for the band edges over many further k-points): 11 s on 16 vCPUs (AMD EPYC).", "Together these used 7.2 vCPU-minutes.", "Of these, the runs added for a study of the band edges with spin–orbit coupling (methods run: r²SCAN+SOC) used 2.9 vCPU-minutes.", "A calculation may also rest on runs that weren't added for it."]}}